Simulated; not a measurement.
{"formula": "Ca3Cu7Ge4", "space_group": "Imm2", "property": "relaxed structure and formation energy", "method": {"name": "r²SCAN", "program": "dft", "known_error": "On alloys and other crystals with few anions or none in our tests, it missed measured formation enthalpies by 0.05 eV per atom and volumes by 1.5% on average. Its competing phases and elements may have used any of our builds. Put on one zero, their energies agreed within 0.13 meV per atom in nine of ten, but about one magnetic run in fifty ended in another state."}, "notes": ["A learned potential took the relaxation's first steps, and DFT finished it. No distortion of lower symmetry was looked for, except any that an order of spins or orbitals brings, so the crystal may be unstable against one.", "The hull is built from a list of measured and predicted phases of these elements, in the same method. Most of those were relaxed by a learned potential and then loosely by DFT, which in a few left the potential's cell as it was.", "In our tests the cohesive energies of 22 transition metals missed by 0.4 eV per atom on average, and a compound carries its elements' errors in proportion.", "The states at the Fermi level are averaged over about 0.1 eV.", "A label such as Ca1 counts that element's sites, in the structure's order.", "The formation energy is relative to fcc Ca, fcc Cu and diamond Ge.", "Our list of phases has no other structure of this formula, so none was compared."], "values": {"formation_energy_eV_per_atom": -0.307, "energy_above_hull_meV_per_atom": 62, "cohesive_energy_eV_per_atom": 3.81, "band_gap_eV": 0.0, "states_at_fermi_level_per_eV_per_atom": 0.27, "unenhanced_sommerfeld_coefficient_mJ_per_K2_per_mol_of_atoms": 0.63, "density_g_per_cm3": 6.12, "volume_Å3_per_atom": 16.59, "magnetic_order": "none", "dimensions_of_bonding": 3, "is_polar": true, "nearest_neighbours_Å": {"Cu–Ge": 2.46, "Cu–Cu": 2.48, "Ca–Cu": 2.83}, "neighbours": {"Ca1": "6 Cu (2 at 2.83 and 4 at 3.05 Å) and 6 Ge (2 at 2.99 and 4 at 3.18 Å)", "Ca2": "10 Cu at 2.96 to 3.43 Å and 6 Ge at 3.01 to 3.18 Å", "Cu1": "6 Cu (2 at 2.48, 2 at 2.59 and 2 at 2.67 Å), 2 Ge at 2.52 Å and 4 Ca at 3.28 Å", "Cu2": "7 Cu (4 at 2.54, 2 at 2.67 and 1 at 3.19 Å), 2 Ge at 2.55 Å and 2 Ca at 2.96 Å", "Cu3": "5 Cu (2 at 2.49, 2 at 2.59 and 1 at 3.19 Å), 4 Ge at 2.71 Å and 2 Ca at 3.01 Å", "Cu4": "2 Ge at 2.47 Å, 5 Cu at 2.48 to 3.09 Å and 4 Ca (1 at 2.83, 2 at 3.07 and 1 at 3.43 Å)", "Cu5": "3 Ge (2 at 2.46 and 1 at 2.50 Å), 2 Cu at 2.49 and 3.09 Å and 5 Ca (2 at 3.02, 2 at 3.05 and 1 at 3.34 Å)", "Ge1": "5 Cu (2 at 2.46, 1 at 2.52 and 2 at 2.71 Å), 1 Ge at 2.64 Å and 4 Ca (1 at 2.99, 2 at 3.01 and 1 at 3.18 Å)", "Ge2": "4 Cu (2 at 2.47, 1 at 2.50 and 1 at 2.55 Å), 1 Ge at 2.64 Å and 5 Ca (2 at 3.02, 1 at 3.15 and 2 at 3.18 Å)"}, "shortest_distances_of_other_pairs_Å": {"Ca–Ca": 3.73}, "lowest_mixture_of_other_formulas": [{"formula": "CaCuGe", "space_group": "Pnma", "share_of_atoms": 0.429, "formation_energy_eV_per_atom": -0.515, "structure_is_from": "the Materials Project"}, {"formula": "CaCu2Ge2", "space_group": "I4/mmm", "share_of_atoms": 0.357, "formation_energy_eV_per_atom": -0.414, "structure_is_from": "the Materials Project"}, {"formula": "Cu", "share_of_atoms": 0.214}], "energy_above_that_mixture_meV_per_atom": 62}, "structure": {"cell": {"a": 4.18, "b": 12.51, "c": 8.886}, "sites": [["Ca", "2a", 0, 0, 0], ["Ca", "4d", 0, 0.2982, 0.0032], ["Cu", "2a", 0, 0, 0.4892], ["Cu", "2b", 0, 0.5, 0.1764], ["Cu", "2b", 0, 0.5, 0.8177], ["Cu", "4d", 0, 0.1105, 0.7215], ["Cu", "4d", 0, 0.3497, 0.6339], ["Ge", "4d", 0, 0.135, 0.2782], ["Ge", "4d", 0, 0.3392, 0.3525]], "relaxed_in": "r²SCAN", "before_relaxation": {"source": "a guess, made by putting other elements into another crystal's structure, and relaxing or resizing it with learned potentials", "space_group": "Imm2", "cell": {"a": 4.173, "b": 12.461, "c": 8.927}, "sites": [["Ca", "2a", 0, 0, 0], ["Ca", "4d", 0, 0.2983, 0.004], ["Cu", "2a", 0, 0, 0.4892], ["Cu", "2b", 0, 0.5, 0.1769], ["Cu", "2b", 0, 0.5, 0.8199], ["Cu", "4d", 0, 0.1107, 0.7228], ["Cu", "4d", 0, 0.351, 0.6341], ["Ge", "4d", 0, 0.1341, 0.2784], ["Ge", "4d", 0, 0.3399, 0.3532]]}}, "notes_on_the_results": {"notes": ["The relaxed crystal is itself among the listed phases, one built by analogy with a form of Ca₃Au₇Ge₄.", "No lower state came from starting with parallel spins."]}, "run_times": {"relaxation_and_ground_state": ["The learned potential PET-MAD, first guess at the structure, which DFT may not use (14 atoms): 11 s on 4 vCPUs (AMD EPYC).", "r²SCAN single point, 4 runs (14 atoms): from 20 s (135 k-points, light settings) to 36 s (135 k-points, spin-polarised, light settings) on 4 vCPUs (AMD EPYC), summing to 1.8 min.", "r²SCAN single point (14 atoms, 400 k-points): 16 s on 16 vCPUs (AMD EPYC).", "r²SCAN relaxation, 2 runs (14 atoms): 10 s (189 k-points, 4 steps) and 13 s (400 k-points, 3 steps) on 16 vCPUs (AMD EPYC).", "r²SCAN single point with band energies (14 atoms, 288 k-points, bands at 193 k-points): 38 s on 16 vCPUs (Intel Xeon).", "Together these used 29 vCPU-minutes."]}}